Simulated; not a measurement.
{"formula": "Rb2GeTeSe2", "space_group": "C2/m", "property": "spin–orbit splittings at the band edges", "method": {"name": "r²SCAN with spin–orbit coupling", "program": "dft", "known_error": "In our tests on 11 semiconductors with no atom heavier than tellurium, r²SCAN's split-off energies were typically 5% under the measured ones (in Carrier and Wei, arXiv:cond-mat/0403409), while its gaps are usually too narrow, and its spin splittings have had only one test against measurement (Sakano et al., arXiv:1205.3005)."}, "notes": ["The bands, and so the gap, were made self-consistent with spin–orbit coupling, with no atom moved.", "The crystal has an inversion, which with time reversal keeps every level twofold, so no band's spins are split.", "Coordinates of k are in the reciprocal axes of the conventional cell.", "The remaining notes are on the crystal's structure and ground state.", "The gap in r²SCAN+rVV10 is typically 20 to 30% too narrow, by our tests."], "values": {"r²SCAN_gap_without_the_coupling_eV": 1.39, "r²SCAN_gap_with_the_coupling_eV": 1.35, "valence_top_at": "zone-boundary point k = (1, 0, 0)", "conduction_bottom_at": "zone-boundary point k = (1, 0, −0.5)", "valence_spin_splitting_meV": 0, "valence_spin_splitting_coefficient_α_eV_Å": 0, "conduction_spin_splitting_meV": 0, "conduction_spin_splitting_coefficient_α_eV_Å": 0}, "structure": {"cell": {"a": 13.995, "b": 7.244, "c": 10.255, "beta": 124.62}, "sites": [["Rb", "4i", 0.08, 0, 0.3658], ["Rb", "4i", 0.2823, 0, 0.1549], ["Ge", "4i", 0.3823, 0, 0.8158], ["Te", "4i", 0.3995, 0, 0.5836], ["Se", "4g", 0, 0.2515, 0], ["Se", "4i", 0.2013, 0, 0.7697]], "relaxed_in": "r²SCAN+rVV10", "starting_structure": "a calculated one from the Open Quantum Materials Database"}, "ground_state": {"method": "r²SCAN+rVV10", "program": "dft", "energy_above_hull_meV_per_atom": 5, "magnetic_order": "none"}, "notes_on_the_results": {"notes": ["Without the coupling, the valence edge at the zone-boundary point k = (1, 0, 0) has three levels within 468 meV. With it, the second pair of levels there lies 304 meV lower than the first, and the third 614 meV lower. The closest fit to one threefold level has a split-off energy of 344 meV. That doesn't count as a value, since levels so far apart may be unrelated, and fit by chance.", "Without the coupling, the conduction edge isn't a threefold level that lies clear of the other bands, so it gets no split-off energy."]}, "run_times": {"this_property": ["r²SCAN single point, 2 runs (12 atoms): 18 s (30 k-points) and 38 s (100 k-points) on 4 vCPUs (Intel Xeon).", "r²SCAN single point with band energies (12 atoms, 30 k-points, bands at 67 k-points): 7 s on 16 vCPUs (AMD EPYC).", "r²SCAN single point with band energies, 2 runs (12 atoms, 30 k-points): 30 s (bands at 22 k-points) and 36 s (bands at 33 k-points) on 4 vCPUs (Intel Xeon).", "r²SCAN+SOC single point with band energies (12 atoms, 30 k-points, with a search for the band edges over many further k-points): 24 s on 16 vCPUs (Intel Xeon).", "Together these used 16 vCPU-minutes."]}}